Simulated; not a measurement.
{"material": "amorphous SiO₂/largely crystalline HfO₂ with an oxide layer of 75% Ta and 25% Li", "family": "dipole layers between amorphous silica and largely crystalline hafnia", "design": {"dopant": "Li", "codopant": "Ta", "share": 75}, "added_cations_1e14_per_cm2": {"Li": 1.81, "Ta": 5.44}, "method": "Learned potentials made this structure. NEP89 quenched the two films, and PET-MAD relaxed them, and then, with every mass set to 25 u, melted the middle of the stack at 5000 K, held it at 3200 K for 4.5 ps, cooled it to 1400 K in 9 ps and then to 100 K, and relaxed it. r²SCAN at 500 eV (PAW, Γ point, dipole correction) then relaxed it for up to 12 steps, towards 0.12 eV/Å. Atoms tagged 0 stayed where the potentials put them, and those tagged 2 moved as one body. The undoped stacks' and crystalline oxides' values were calculated beforehand in the DFT code, with the same PAW files. A threshold shift is the vacuum step of a blank, which is the same stack with a layer of HfO₂, less this stack's.", "check_against_measurements": "This method missed its check: for six elements, differences between mean shifts were 0.32 V off, where 0.25 was allowed and predicting no change gives 0.44. That supports a large change's direction, and not its size. The other quantities are unchecked. No measured shift was compared for Li.", "limits": "There is no silicon channel, gate metal or fixed charge, and the layer was put at the interface by hand. The potentials have no explicit long-range electrostatics. PET-MAD's energies favour large dipoles more than r²SCAN's do, so it probably exaggerates differences between layers. The slab's free faces can set its gap. The melt's height is fixed by an assumed volume for each oxide, which the added thickness mostly repeats.", "note": "This is one small glass. Its step scatters from glass to glass by 0.6 to 1.2 V, depending on the layer, so only the mean of many is a prediction. A state's shares are as the DFT code divides it among the atoms, and another division would give other shares.", "zero_of_the_shifts": "The blank only adds HfO₂ to HfO₂, which should shift nothing, yet its vacuum step lies 0.26 ± 0.05 V from that of the stack with no layer, for an unknown cause. So the zero of these shifts is unsure by about that much, and those from the blank were mostly more negative than the measured ones.", "threshold_shift_of_all_cells_V": {"mean": -0.517, "standard_error": 0.08, "cells": 126, "mean_from_the_stack_with_no_layer": -0.257}, "r2SCAN": {"vacuum_step_hafnia_less_silica_eV": -0.778, "slab_gap_eV": 3.805, "highest_filled_state_shares": {"O": 0.96, "Si": 0.0, "Hf": 0.04, "Li": 0.0, "Ta": 0.0}, "lowest_empty_state_shares": {"O": 0.35, "Si": 0.0, "Hf": 0.17, "Li": 0.01, "Ta": 0.47}, "threshold_shift_V": -0.811, "largest_force_left_eV_per_angstrom": 0.085, "dopants": {"Li": {"effective_coordination_number": 2.66, "oxygen_bond_angstrom": 1.978, "share_of_its_oxygens_on_Si": 0.2, "share_of_its_oxygens_on_Hf": 0.6}, "Ta": {"effective_coordination_number": 4.73, "oxygen_bond_angstrom": 1.925, "share_of_its_oxygens_on_Si": 0.25, "share_of_its_oxygens_on_Hf": 0.71}}, "Si_O_Si_bridges": 44, "oxygens_on_one_Si": 8, "O_O_bonds": 0}, "structure_from_the_learned_potentials": {"cell_angstrom": [10.5, 10.5, 29.0], "elements": "O Si O O Si O O O O O O O Si Si O O Si Si O O Si O O O O O O Si Si O Si Si O Si Si Si O Si O O O Si Si O O O O O Si Si O O Si Si O O O O O O Si O O O O Si O O O O Si O O O O Hf O O Hf O O O O O O O Hf O O O O O O Hf O O O O Hf O O O Hf Hf O O Hf Hf O O O O O O O O Hf O Hf O Hf Hf O Hf O Hf O Hf O Hf Hf O Hf O O Hf O Hf Hf O O Hf O Hf O Li Ta O Li Ta O O Ta O O Ta Ta O O O O O O O Ta O O O", "tags": "111010100010011100000100100111111011000101011111000100100001010010110010122222112211112221212122112212111122211111121222122221212111212122211211111111111111111111111111", "positions_angstrom": [[2.35, 5.276, 10.298], [1.798, 8.57, 13.039], [10.374, 1.621, 10.718], [10.174, 3.996, 5.299], [4.972, 2.255, 11.477], [6.128, 1.006, 5.776], [5.882, 1.615, 10.335], [4.032, 7.667, 8.4], [0.287, 7.834, 7.614], [8.171, 8.088, 7.964], [1.025, 8.892, 18.585], [9.475, 1.37, 5.69], [5.433, 10.312, 6.671], [3.003, 3.965, 9.56], [9.86, 8.588, 9.955], [8.716, 10.301, 11.614], [9.619, 8.668, 8.364], [2.504, 10.096, 6.932], [2.319, 4.42, 5.677], [2.261, 8.677, 6.13], [0.765, 8.012, 6.07], [6.921, 7.128, 10.049], [1.303, 0.606, 6.559], [10.314, 9.224, 5.459], [8.482, 7.801, 12.084], [5.412, 8.695, 6.353], [7.575, 3.194, 5.6], [1.646, 3.954, 13.66], [4.571, 9.719, 11.844], [4.09, 3.33, 10.604], [6.907, 7.477, 11.657], [8.828, 1.234, 10.893], [10.124, 4.152, 9.948], [4.936, 7.294, 7.096], [2.663, 6.549, 11.255], [0.6, 3.059, 10.681], [6.409, 2.52, 7.903], [6.594, 1.3, 8.964], [6.242, 6.45, 7.543], [1.82, 2.866, 9.619], [8.523, 5.543, 8.522], [9.534, 8.916, 11.511], [10.264, 0.127, 6.343], [8.132, 1.183, 9.443], [1.016, 3.424, 12.216], [1.682, 9.009, 14.591], [4.187, 6.297, 11.751], [5.92, 8.769, 12.088], [9.132, 2.937, 6.007], [0.816, 5.0, 5.931], [6.099, 10.469, 8.154], [2.398, 7.844, 10.32], [6.217, 2.586, 6.278], [9.75, 4.507, 8.396], [1.831, 6.967, 12.606], [9.269, 3.171, 7.611], [0.504, 5.069, 7.529], [4.152, 6.164, 6.219], [0.719, 6.55, 5.366], [4.384, 9.581, 10.246], [3.755, 4.588, 6.45], [3.197, 4.372, 13.336], [2.544, 9.824, 8.524], [3.454, 4.271, 8.014], [0.404, 9.063, 12.346], [7.463, 6.754, 8.536], [3.217, 9.192, 12.555], [8.154, 2.287, 11.939], [3.888, 0.28, 6.53], [4.923, 3.544, 5.951], [3.341, 8.732, 9.376], [9.679, 10.195, 7.806], [9.056, 0.548, 20.091], [2.624, 2.373, 21.681], [10.399, 2.365, 21.876], [4.029, 7.615, 22.171], [2.657, 0.616, 23.632], [7.908, 0.617, 23.633], [0.145, 2.149, 16.113], [1.105, 5.886, 18.191], [10.392, 5.862, 21.88], [7.902, 4.116, 23.647], [3.886, 4.102, 19.98], [9.874, 4.012, 16.498], [1.845, 2.682, 14.839], [8.773, 5.733, 18.055], [9.276, 4.112, 22.172], [2.653, 4.114, 23.642], [0.218, 0.61, 23.691], [3.23, 9.526, 17.654], [2.616, 5.859, 21.684], [9.304, 1.85, 14.634], [7.866, 5.859, 21.686], [2.61, 5.751, 19.477], [7.875, 2.375, 21.686], [10.399, 9.36, 21.873], [1.411, 0.658, 19.598], [8.702, 9.313, 18.004], [1.366, 2.364, 23.264], [7.905, 7.613, 23.637], [6.358, 7.652, 19.564], [5.464, 7.619, 23.701], [4.816, 7.007, 16.371], [5.236, 4.123, 18.214], [6.707, 0.656, 19.227], [8.005, 9.438, 15.166], [4.029, 4.116, 22.171], [6.617, 2.368, 23.268], [5.145, 9.364, 21.88], [1.394, 3.939, 19.773], [9.645, 2.01, 18.043], [6.562, 4.202, 19.723], [4.137, 2.344, 18.121], [9.117, 4.025, 20.023], [1.769, 2.636, 17.443], [0.214, 7.613, 23.696], [7.885, 4.722, 16.404], [5.468, 0.616, 23.694], [9.28, 7.611, 22.169], [5.462, 4.116, 23.7], [10.273, 0.081, 18.562], [4.034, 0.618, 22.168], [2.653, 7.612, 23.639], [6.612, 5.865, 23.272], [5.15, 2.368, 21.879], [2.627, 2.344, 19.537], [5.142, 5.867, 21.885], [7.456, 9.306, 19.655], [2.623, 9.363, 21.683], [7.782, 2.338, 19.388], [7.583, 6.098, 19.656], [7.125, 3.142, 17.54], [1.365, 9.36, 23.264], [2.709, 7.286, 16.34], [7.875, 9.363, 21.684], [10.369, 4.363, 18.481], [0.211, 4.111, 23.698], [9.286, 0.612, 22.166], [6.615, 9.364, 23.266], [6.565, 0.968, 14.311], [8.323, 6.518, 15.408], [1.361, 5.86, 23.268], [8.88, 7.639, 20.132], [5.912, 9.976, 15.596], [5.636, 3.25, 12.616], [1.039, 5.976, 16.077], [3.419, 2.343, 16.275], [4.539, 0.843, 12.213], [9.573, 5.922, 13.93], [4.97, 5.132, 13.058], [4.351, 0.814, 15.845], [6.455, 8.367, 16.904], [2.709, 9.504, 19.467], [3.293, 7.71, 19.95], [4.512, 3.733, 16.057], [8.441, 8.16, 16.351], [1.633, 8.793, 16.503], [0.703, 5.035, 14.332], [4.804, 8.594, 15.006], [3.805, 0.504, 20.052], [5.009, 5.922, 14.706], [0.643, 0.212, 16.621], [6.562, 6.11, 12.464], [7.451, 3.954, 14.56], [7.707, 2.285, 13.785], [3.989, 5.77, 18.018], [6.27, 5.664, 17.19], [10.415, 7.948, 16.345]]}, "structure_after_r2SCAN": {"cell_angstrom": [10.5, 10.5, 29.0], "elements": "O Si O O Si O O O O O O O Si Si O O Si Si O O Si O O O O O O Si Si O Si Si O Si Si Si O Si O O O Si Si O O O O O Si Si O O Si Si O O O O O O Si O O O O Si O O O O Si O O O O Hf O O Hf O O O O O O O Hf O O O O O O Hf O O O O Hf O O O Hf Hf O O Hf Hf O O O O O O O O Hf O Hf O Hf Hf O Hf O Hf O Hf O Hf Hf O Hf O O Hf O Hf Hf O O Hf O Hf O Li Ta O Li Ta O O Ta O O Ta Ta O O O O O O O Ta O O O", "tags": "111010100010011100000100100111111011000101011111000100100001010010110010122222112211112221212122112212111122211111121222122221212111212122211211111111111111111111111111", "positions_angstrom": [[2.3, 5.228, 10.268], [1.748, 8.513, 12.951], [10.382, 1.532, 10.634], [10.174, 3.996, 5.299], [4.885, 2.182, 11.416], [6.128, 1.006, 5.776], [5.855, 1.557, 10.324], [4.032, 7.667, 8.4], [0.287, 7.834, 7.614], [8.171, 8.088, 7.964], [0.842, 8.69, 18.379], [9.475, 1.37, 5.69], [5.433, 10.312, 6.671], [2.958, 3.933, 9.523], [9.839, 8.57, 9.948], [8.665, 10.284, 11.582], [9.619, 8.668, 8.364], [2.504, 10.096, 6.932], [2.319, 4.42, 5.677], [2.261, 8.677, 6.13], [0.765, 8.012, 6.07], [6.888, 7.117, 10.034], [1.303, 0.606, 6.559], [10.314, 9.224, 5.459], [8.434, 7.778, 12.058], [5.412, 8.695, 6.353], [7.575, 3.194, 5.6], [1.631, 3.819, 13.566], [4.526, 9.664, 11.804], [4.036, 3.275, 10.555], [6.865, 7.446, 11.644], [8.828, 1.201, 10.838], [10.107, 4.11, 9.934], [4.936, 7.294, 7.096], [2.628, 6.496, 11.221], [0.583, 2.981, 10.602], [6.409, 2.52, 7.903], [6.594, 1.3, 8.964], [6.242, 6.45, 7.543], [1.786, 2.824, 9.518], [8.523, 5.543, 8.522], [9.478, 8.895, 11.492], [10.264, 0.127, 6.343], [8.13, 1.157, 9.396], [1.016, 3.319, 12.122], [1.658, 8.976, 14.485], [4.134, 6.227, 11.743], [5.879, 8.732, 12.086], [9.132, 2.937, 6.007], [0.816, 5.0, 5.931], [6.099, 10.469, 8.154], [2.373, 7.794, 10.28], [6.217, 2.586, 6.278], [9.75, 4.507, 8.396], [1.756, 6.906, 12.546], [9.269, 3.171, 7.611], [0.504, 5.069, 7.529], [4.152, 6.164, 6.219], [0.719, 6.55, 5.366], [4.397, 9.525, 10.209], [3.755, 4.588, 6.45], [3.18, 4.242, 13.256], [2.544, 9.824, 8.524], [3.454, 4.271, 8.014], [0.355, 9.038, 12.3], [7.463, 6.754, 8.536], [3.163, 9.118, 12.46], [8.142, 2.298, 11.815], [3.888, 0.28, 6.53], [4.923, 3.544, 5.951], [3.315, 8.708, 9.366], [9.679, 10.195, 7.806], [8.828, 0.326, 19.859], [2.361, 2.141, 21.448], [10.135, 2.133, 21.643], [3.765, 7.382, 21.938], [2.393, 0.384, 23.399], [7.645, 0.385, 23.399], [-0.016, 1.963, 15.92], [0.92, 5.698, 17.976], [10.129, 5.629, 21.647], [7.639, 3.884, 23.414], [3.655, 3.873, 19.753], [9.659, 3.81, 16.304], [1.742, 2.495, 14.663], [8.608, 5.562, 17.869], [9.012, 3.88, 21.938], [2.389, 3.881, 23.408], [-0.046, 0.378, 23.458], [3.074, 9.32, 17.482], [2.352, 5.627, 21.451], [9.146, 1.718, 14.448], [7.602, 5.627, 21.453], [2.403, 5.531, 19.266], [7.612, 2.143, 21.452], [10.136, 9.128, 21.639], [1.197, 0.445, 19.398], [8.564, 9.088, 17.796], [1.103, 2.132, 23.03], [7.642, 7.38, 23.404], [6.099, 7.445, 19.363], [5.2, 7.387, 23.468], [4.673, 6.877, 16.31], [5.029, 3.901, 18.025], [6.503, 0.428, 18.946], [7.862, 9.223, 14.944], [3.765, 3.884, 21.938], [6.354, 2.135, 23.035], [4.882, 9.132, 21.646], [1.17, 3.735, 19.559], [9.434, 1.789, 17.808], [6.335, 3.954, 19.534], [3.948, 2.11, 17.932], [8.895, 3.787, 19.788], [1.597, 2.443, 17.243], [-0.05, 7.381, 23.463], [7.696, 4.552, 16.253], [5.205, 0.384, 23.46], [9.017, 7.378, 21.935], [5.198, 3.884, 23.467], [10.073, -0.112, 18.352], [3.771, 0.386, 21.934], [2.39, 7.38, 23.405], [6.349, 5.633, 23.038], [4.886, 2.136, 21.645], [2.396, 2.135, 19.309], [4.878, 5.635, 21.652], [7.237, 9.072, 19.401], [2.36, 9.131, 21.45], [7.577, 2.108, 19.155], [7.316, 5.881, 19.415], [6.919, 2.945, 17.329], [1.102, 9.128, 23.03], [2.563, 7.106, 16.15], [7.612, 9.131, 21.451], [10.163, 4.19, 18.276], [-0.052, 3.879, 23.464], [9.022, 0.38, 21.933], [6.352, 9.132, 23.032], [6.454, 0.798, 14.121], [8.142, 6.322, 15.238], [1.098, 5.628, 23.034], [8.623, 7.406, 19.889], [5.795, 9.791, 15.424], [5.605, 3.136, 12.539], [1.065, 5.798, 15.951], [3.283, 2.124, 16.088], [4.412, 0.789, 12.14], [9.571, 5.787, 13.914], [4.956, 5.035, 13.014], [4.216, 0.606, 15.638], [6.329, 8.232, 16.768], [2.492, 9.29, 19.293], [3.081, 7.48, 19.742], [4.382, 3.519, 15.882], [8.334, 7.971, 16.146], [1.506, 8.627, 16.346], [0.697, 4.893, 14.259], [4.658, 8.416, 14.885], [3.583, 0.294, 19.831], [4.961, 5.774, 14.677], [0.478, 0.035, 16.436], [6.515, 6.065, 12.427], [7.252, 3.826, 14.41], [7.542, 2.17, 13.617], [3.788, 5.551, 17.816], [6.126, 5.516, 17.15], [10.285, 7.772, 16.077]]}, "run_times": ["melt and quench of 2 cells with the learned potential PET-MAD, 64 runs (168 atoms): 2,199 to 11,601 s each on 4 vCPUs (AMD EPYC, Intel Xeon).", "r²SCAN relaxation, 127 runs (168 atoms): 124 to 690 s each on 16 vCPUs (AMD EPYC, Intel Xeon).", "HSE06 single point, 4 runs (168 atoms): 436 to 1,161 s each on 16 vCPUs (AMD EPYC, Intel Xeon)."]}